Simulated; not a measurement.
{"formula": "ZrTe0.75Se2.25", "space_group": "P2_1/m", "property": "random alloy", "of": {"alloy": "Zr(Te1-xSex)3", "x": 0.75}, "method": {"name": "r²SCAN+rVV10 on a special quasirandom cell of 80 atoms, at 0 K and without the entropy of mixing; the gap is HSE06's without spin–orbit coupling, self-consistent on one k-point, plus what a dense mesh adds in the end members, and with degenerate band edges averaged", "program": "The DFT code, and icet 4.0 for the arrangement", "known_error": "In our tests on 27 semiconductors to which it gave under 1 eV, HSE06 missed the measured gap by 0.2 eV on average."}, "notes": ["A point with no name holds a band edge of an end member, and in the alloy may lie on a valley's slope.", "Te is spread evenly over 3 kinds of site, though real atoms may prefer one.", "The formation energy is relative to ω-Zr (lower in r²SCAN+rVV10 than its usual form), trigonal Se and trigonal Te.", "Coordinates of k are in the reciprocal axes of the conventional cell."], "structure": {"cell": {"a": 5.559, "b": 3.819, "c": 9.832, "beta": 97.41}, "sites": [["Zr", "2e", 0.215, 0.25, 0.3444], [{"Te": 0.25, "Se": 0.75}, "2e", 0.0451, 0.25, 0.8234], [{"Te": 0.25, "Se": 0.75}, "2e", 0.6077, 0.25, 0.8276], [{"Te": 0.25, "Se": 0.75}, "2e", 0.7376, 0.25, 0.447]], "relaxed_in": "r²SCAN+rVV10", "starting_structure": "one between the relaxed ZrTe3 and ZrSe3, both begun in the structure of ZrTe3, which is a measured one from the Crystallography Open Database"}, "values": {"band_gap_eV": 0.65, "band_gap_with_spin_orbit_eV": null, "gap_type": "indirect", "valence_top_at": "Γ", "conduction_bottom_at": "zone-boundary point k = (0.5, 0, 0)", "least_direct_gap_eV": 1.05, "gaps_to_the_conduction_edge_at_other_points_eV": {"near k = (0.5, 0, −0.4)": 0.67, "near k = (0.49, 0.31, −0.32)": 0.77, "zone-boundary point k = (0.5, 0.5, 0)": 0.88, "zone-boundary point k = (0, 0, 0.5)": 0.92, "near k = (0.11, 0, −0.3)": 1.0}, "bowing_at_this_x_eV": null, "end_members_gaps_in_this_structure_eV": {"ZrSe3": 1.04}, "mixing_energy_meV_per_atom": 16.9, "interaction_parameter_eV_per_shared_site": 0.12, "formation_energy_eV_per_atom": -1.123, "density_g_per_cm3": 5.85, "volume_Å3_per_atom": 25.87, "volume_above_vegards_law_percent": 2.0}, "ground_state": {"method": "r²SCAN+rVV10", "program": "dft", "energy_above_hull_meV_per_atom": 71}, "notes_on_the_results": {"notes": ["The gap with spin–orbit coupling has no value, since the coupling may have inverted r²SCAN+rVV10's bands, whose gap is 0.32 eV without it. Taken as it stands, the coupling's change of −0.06 eV would give 0.59 eV.", "The bowing has no value, since ZrTe3 has no gap in this structure.", "Among measured and predicted phases the hull is of ZrSe2 (P-3m1), ZrSe3 (P2_1/m) and Te, and lies 54 meV per atom below the end members in this structure, from which the mixing energy is taken.", "The structure is the supercell's average, in ZrTe3's symmetry, and the atoms lie up to 0.34 Å from its sites. A learned potential took the relaxation's first steps, and DFT finished it."]}, "run_times": {"this_property": ["r²SCAN+rVV10 single point, 4 runs (8 atoms): from 11 s (150 k-points, spin-polarised, light settings) to 19 s (40 k-points, spin-polarised) on 4 vCPUs, summing to 55 s.", "r²SCAN+rVV10 relaxation (8 atoms, 168 k-points, 10 steps): 29 s on 16 vCPUs (Intel Xeon).", "r²SCAN+rVV10 relaxation (8 atoms, 392 k-points, 6 steps): 37 s on 4 vCPUs (AMD EPYC 9R45).", "r²SCAN+rVV10 single point with band energies (8 atoms, 192 k-points, bands at 282 k-points): 3 s on one H100 GPU.", "r²SCAN+rVV10 single point with density of states (8 atoms, 80 k-points, 640-point k-mesh for the density of states): 23 s on 4 vCPUs (Intel Xeon Gold 6455B).", "r²SCAN+rVV10+SOC single point with density of states (8 atoms, 80 k-points, 640-point k-mesh for the density of states): 25 s on 16 vCPUs (AMD EPYC).", "The learned potential PET-MAD, first guess at the structure, which DFT may not use (8 atoms): 12 s on 4 vCPUs (AMD EPYC).", "r²SCAN+rVV10 single point, 6 runs (8 atoms): from 9 s (48 k-points, spin-polarised) to 18 s (256 k-points) on 4 vCPUs (AMD EPYC), summing to 76 s.", "r²SCAN+rVV10 relaxation, 4 runs: from 9 s (8 atoms, 80 k-points, 7 steps) to 2.7 min (80 atoms, 2×2×2 k-mesh, 7 steps) on 16 vCPUs (AMD EPYC), summing to 3.2 min.", "r²SCAN+rVV10 single point with band energies, 2 runs: 9 s (8 atoms, 120 k-points, bands at 191 k-points) and 51 s (80 atoms, 1 k-point, bands at 8 k-points) on 16 vCPUs (AMD EPYC).", "r²SCAN+rVV10 single point with band energies, 4 runs (8 atoms): from 6 s (10 k-points, bands at 7 k-points) to 11 s (120 k-points, bands at 11 k-points) on 4 vCPUs (AMD EPYC), summing to 35 s.", "The learned potential PET-MAD, relaxations of the shaken end members, with the choice of their supercell (80 atoms): 74 s on 4 vCPUs (AMD EPYC).", "HSE06 single point with band energies, 3 runs (8 atoms, bands at 7 k-points): from 21 s (80 k-points) to 25 s (72 k-points) on 16 vCPUs (AMD EPYC), summing to 70 s.", "icet and the learned potential PET-MAD, search for a special quasirandom structure, and its relaxation to start DFT from (80 atoms): 1.8 min on 4 vCPUs (AMD EPYC).", "r²SCAN+rVV10+SOC single point with band energies (8 atoms, 10 k-points, bands at 7 k-points): 14 s on 4 vCPUs (AMD EPYC).", "r²SCAN+rVV10+SOC single point with band energies (80 atoms, 1 k-point, bands at 2 k-points): 1.8 min on 16 vCPUs (AMD EPYC).", "HSE06 single point with unfolded bands (80 atoms, 1 k-point, bands at 7 k-points): 59 min on 32 vCPUs (AMD EPYC).", "Together these used 34 vCPU-hours and 3 s of an H100.", "Of these, the runs added for a random alloy's supercell (methods run: r²SCAN+rVV10, a learned potential, HSE06, r²SCAN+rVV10+SOC) used 34 vCPU-hours and 3 s of an H100.", "A calculation may also rest on runs that weren't added for it.", "Its runs, timed or not, include those on its pure end members."]}}